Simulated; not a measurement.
{"formula": "Ba2Nd2Fe4O11", "space_group": "Cmmm", "property": "Bader charges", "method": {"name": "r²SCAN+U (U = 2.5 eV on Fe), with Bader's analysis of the density", "program": "our DFT code", "known_error": "In our tests on ten compounds of lanthanides with 4f in the core, our DFT code's charge on the lanthanide was 0.03 to 0.08 e higher than VASP's, and no other element's differed by more."}, "notes": ["Sites are numbered by element in the order of the structure's list, and are given only where an element's atoms differ by 0.05 e or more.", "A Bader charge is not an oxidation state: in a salt it's usually smaller, and in an alloy it also counts how the atoms share the space.", "Our own script averages the atoms' charges, and gives any maximum of the density on a bond between two like atoms of a non-metal or metalloid to those atoms.", "The remaining notes are on the crystal's structure and ground state.", "Nd is calculated as trivalent, with its 4f electrons held in the core, so their moment and levels are left out. Its PAW file is pslibrary's, regenerated with an added f projector that was set by agreement with VASP.", "In our tests on oxides, the gap in r²SCAN with a U missed measured ones by 0.5 eV on average, and was about as often too wide as too narrow.", "r²SCAN+U can choose the wrong magnetic order, or give one to a crystal that really has none."], "values": {"mean_charges_e": {"Ba": 1.57, "Nd": 2.22, "Fe": 1.83, "O": -1.36}, "charges_of_unlike_sites_e": {"Fe1": 1.79, "Fe2": 1.88}, "mean_basin_volumes_Å3": {"Ba": 21.4, "Nd": 15.8, "Fe": 8.0, "O": 12.5}}, "structure": {"cell": {"a": 7.989, "b": 15.591, "c": 3.905}, "sites": [["Ba", "4e", 0.25, 0.25, 0], ["Nd", "4g", 0.27, 0, 0], ["Fe", "4j", 0, 0.125, 0.5], ["Fe", "4j", 0, 0.3761, 0.5], ["O", "2c", 0.5, 0, 0.5], ["O", "4i", 0, 0.0922, 0], ["O", "4i", 0, 0.3818, 0], ["O", "4j", 0, 0.2473, 0.5], ["O", "8q", 0.2411, 0.1055, 0.5]], "relaxed_in": "r²SCAN+U (U = 2.5 eV on Fe)", "starting_structure": "a measured one from the Crystallography Open Database"}, "ground_state": {"method": "r²SCAN+U", "program": "our DFT code", "energy_above_hull_meV_per_atom": 2, "magnetic_order_without_4f_moments": "antiferromagnetic"}, "notes_on_the_results": {"notes": ["The remaining notes are on the crystal's structure and ground state.", "The crystal's relaxation began in space group Pmna with 38 atoms in the primitive cell, and ended within 0.03 Å of the higher symmetry of space group Cmmm."]}, "run_times": {"this_property": ["Our DFT code, r²SCAN+U single point with Bader charges (76 atoms, 48 k-points, spin-polarised): 3.9 min on 16 vCPUs (AMD EPYC)."]}}